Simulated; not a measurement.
{"series": "Ions by the loss of NiPr2 from Zn(NiPr2)X, in the gas", "what_changes": "the ligand X", "about": "These values are gathered from the members' own records, and the series may have further members that aren't given here. A pair of members is compared in the methods that have both. The methods disagree on it if two put it in opposite orders, each by more than any stated margin, and it's otherwise too close to tell if one is within that margin. Signs are counted likewise. A percentage is null where the mean size is within the margin. Agreement between methods doesn't show that they're right.", "quantities": [{"quantity": "the threshold at 0 K of dissociative attachment, with the electron on what is lost, in eV", "methods_and_checks": ["A threshold is the least energy that an electron has to bring for the parts at rest, with no barrier or resonance calculated, and a negative one means that the step gives out energy. Single points in PySCF, in a triple-zeta basis with diffuse functions (quadruple zeta for CCSD(T)), on ωB97X-D3(BJ) structures, with a shared spin–orbit shift and, unless the value is vertical, zero-point energy. A member may never have been made. Each ion has the lowest form that any start reached. Other isomers weren't searched for, and may lie lower. Thresholds of attachment aren't checked against measurements."], "members": [{"member": "e⁻ + ZnH(NiPr2) → ZnH + NiPr2⁻ (X = H)", "ωB97M-V": 2.35, "PBE0-D3(BJ)": 2.3, "r²SCAN-D4": 2.25, "B2GP-PLYP-D3(BJ)": 2.42}, {"member": "e⁻ + ZnMe(NiPr2) → ZnMe + NiPr2⁻ (X = Me)", "ωB97M-V": 2.37, "PBE0-D3(BJ)": 2.32, "r²SCAN-D4": 2.26, "B2GP-PLYP-D3(BJ)": 2.41}, {"member": "e⁻ + ZnEt(NiPr2) → ZnEt + NiPr2⁻ (X = Et)", "ωB97M-V": 2.33, "PBE0-D3(BJ)": 2.26, "r²SCAN-D4": 2.2, "B2GP-PLYP-D3(BJ)": 2.36}, {"member": "e⁻ + ZnCl(NiPr2) → ZnCl + NiPr2⁻ (X = Cl)", "ωB97M-V": 2.29, "PBE0-D3(BJ)": 2.24, "r²SCAN-D4": 2.19, "B2GP-PLYP-D3(BJ)": 2.33}], "agreement": {"margin": 0.05, "all methods": {"on_each_member's_sign": {"agree": 4, "disagree": 0}, "on_each_pair's_order": {"agree": 2, "disagree": 0, "too_close_to_tell": 4}}, "PBE0-D3(BJ) against ωB97M-V": {"on_each_member's_sign": {"agree": 4, "disagree": 0}, "on_each_pair's_order": {"agree": 2, "disagree": 0, "too_close_to_tell": 4}, "mean_difference": -0.055, "mean_absolute_difference_as_percent_of_the_mean_size": 2.4, "mean_absolute_difference_in_changes_between_members_as_percent_of_their_mean_size": null}, "r²SCAN-D4 against ωB97M-V": {"on_each_member's_sign": {"agree": 4, "disagree": 0}, "on_each_pair's_order": {"agree": 2, "disagree": 0, "too_close_to_tell": 4}, "mean_difference": -0.11, "mean_absolute_difference_as_percent_of_the_mean_size": 4.7, "mean_absolute_difference_in_changes_between_members_as_percent_of_their_mean_size": null}, "B2GP-PLYP-D3(BJ) against ωB97M-V": {"on_each_member's_sign": {"agree": 4, "disagree": 0}, "on_each_pair's_order": {"agree": 2, "disagree": 0, "too_close_to_tell": 4}, "mean_difference": 0.045, "mean_absolute_difference_as_percent_of_the_mean_size": 1.9, "mean_absolute_difference_in_changes_between_members_as_percent_of_their_mean_size": null}}}, {"quantity": "the threshold at 0 K of dissociative ionisation, in eV", "methods_and_checks": ["A threshold is the least energy that an electron has to bring for the parts at rest, with no barrier or resonance calculated, and a negative one means that the step gives out energy. Single points in PySCF, in a triple-zeta basis with diffuse functions (quadruple zeta for CCSD(T)), on ωB97X-D3(BJ) structures, with a shared spin–orbit shift and, unless the value is vertical, zero-point energy. A member may never have been made. Each ion has the lowest form that any start reached. Other isomers weren't searched for, and may lie lower. The check that follows covers only the members that are marked as within it. On 16 measured thresholds of dissociative ionisation (of halomethanes, three hydrides and three carbonyls), ωB97M-V is off by a mean of 0.25 eV (2.1%), which passes the limit of 3% that was set beforehand, as do its trends."], "members": [{"member": "e⁻ + ZnH(NiPr2) → ZnH⁺ + NiPr2 + 2 e⁻ (X = H)", "ωB97M-V": 10.91, "PBE0-D3(BJ)": 10.87, "r²SCAN-D4": 11.01, "B2GP-PLYP-D3(BJ)": 11.03}, {"member": "e⁻ + ZnMe(NiPr2) → ZnMe⁺ + NiPr2 + 2 e⁻ (X = Me)", "ωB97M-V": 10.36, "PBE0-D3(BJ)": 10.25, "r²SCAN-D4": 10.36, "B2GP-PLYP-D3(BJ)": 10.38}, {"member": "e⁻ + ZnEt(NiPr2) → ZnEt⁺ + NiPr2 + 2 e⁻ (X = Et)", "ωB97M-V": 10.04, "PBE0-D3(BJ)": 9.88, "r²SCAN-D4": 9.95, "B2GP-PLYP-D3(BJ)": 10.02}, {"member": "e⁻ + ZnCl(NiPr2) → ZnCl⁺ + NiPr2 + 2 e⁻ (X = Cl)", "ωB97M-V": 11.9, "PBE0-D3(BJ)": 11.85, "r²SCAN-D4": 11.97, "B2GP-PLYP-D3(BJ)": 11.99}], "agreement": {"margin": 0.05, "all methods": {"on_each_member's_sign": {"agree": 4, "disagree": 0}, "on_each_pair's_order": {"agree": 6, "disagree": 0}}, "PBE0-D3(BJ) against ωB97M-V": {"on_each_member's_sign": {"agree": 4, "disagree": 0}, "on_each_pair's_order": {"agree": 6, "disagree": 0}, "mean_difference": -0.09, "mean_absolute_difference_as_percent_of_the_mean_size": 0.8, "mean_absolute_difference_in_changes_between_members_as_percent_of_their_mean_size": 6.9}, "r²SCAN-D4 against ωB97M-V": {"on_each_member's_sign": {"agree": 4, "disagree": 0}, "on_each_pair's_order": {"agree": 6, "disagree": 0}, "mean_difference": 0.02, "mean_absolute_difference_as_percent_of_the_mean_size": 0.6, "mean_absolute_difference_in_changes_between_members_as_percent_of_their_mean_size": 10.4}, "B2GP-PLYP-D3(BJ) against ωB97M-V": {"on_each_member's_sign": {"agree": 4, "disagree": 0}, "on_each_pair's_order": {"agree": 6, "disagree": 0}, "mean_difference": 0.0525, "mean_absolute_difference_as_percent_of_the_mean_size": 0.6, "mean_absolute_difference_in_changes_between_members_as_percent_of_their_mean_size": 8.0}}}, {"quantity": "the threshold at 0 K of dissociative attachment, with the electron on what remains, in eV", "methods_and_checks": ["A threshold is the least energy that an electron has to bring for the parts at rest, with no barrier or resonance calculated, and a negative one means that the step gives out energy. Single points in PySCF, in a triple-zeta basis with diffuse functions (quadruple zeta for CCSD(T)), on ωB97X-D3(BJ) structures, with a shared spin–orbit shift and, unless the value is vertical, zero-point energy. A member may never have been made. Each ion has the lowest form that any start reached. Other isomers weren't searched for, and may lie lower. Thresholds of attachment aren't checked against measurements."], "members": [{"member": "e⁻ + ZnH(NiPr2) → ZnH⁻ + NiPr2 (X = H)", "ωB97M-V": 2.27, "PBE0-D3(BJ)": 2.17, "r²SCAN-D4": 2.17, "B2GP-PLYP-D3(BJ)": 2.44}, {"member": "e⁻ + ZnMe(NiPr2) → ZnMe⁻ + NiPr2 (X = Me)", "ωB97M-V": 2.3, "PBE0-D3(BJ)": 2.2, "r²SCAN-D4": 2.18, "B2GP-PLYP-D3(BJ)": 2.38}, {"member": "e⁻ + ZnEt(NiPr2) → ZnEt⁻ + NiPr2 (X = Et)", "ωB97M-V": 2.29, "PBE0-D3(BJ)": 2.2, "r²SCAN-D4": 2.18, "B2GP-PLYP-D3(BJ)": 2.37}, {"member": "e⁻ + ZnCl(NiPr2) → ZnCl⁻ + NiPr2 (X = Cl)", "ωB97M-V": 0.87, "PBE0-D3(BJ)": 0.82, "r²SCAN-D4": 0.79, "B2GP-PLYP-D3(BJ)": 0.97}], "agreement": {"margin": 0.05, "all methods": {"on_each_member's_sign": {"agree": 4, "disagree": 0}, "on_each_pair's_order": {"agree": 3, "disagree": 0, "too_close_to_tell": 3}}, "PBE0-D3(BJ) against ωB97M-V": {"on_each_member's_sign": {"agree": 4, "disagree": 0}, "on_each_pair's_order": {"agree": 3, "disagree": 0, "too_close_to_tell": 3}, "mean_difference": -0.085, "mean_absolute_difference_as_percent_of_the_mean_size": 4.4, "mean_absolute_difference_in_changes_between_members_as_percent_of_their_mean_size": 3.7}, "r²SCAN-D4 against ωB97M-V": {"on_each_member's_sign": {"agree": 4, "disagree": 0}, "on_each_pair's_order": {"agree": 3, "disagree": 0, "too_close_to_tell": 3}, "mean_difference": -0.102, "mean_absolute_difference_as_percent_of_the_mean_size": 5.3, "mean_absolute_difference_in_changes_between_members_as_percent_of_their_mean_size": 3.0}, "B2GP-PLYP-D3(BJ) against ωB97M-V": {"on_each_member's_sign": {"agree": 4, "disagree": 0}, "on_each_pair's_order": {"agree": 3, "disagree": 0, "too_close_to_tell": 3}, "mean_difference": 0.108, "mean_absolute_difference_as_percent_of_the_mean_size": 5.6, "mean_absolute_difference_in_changes_between_members_as_percent_of_their_mean_size": 6.7}}}]}